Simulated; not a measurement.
{"material": "amorphous Si₉₄B₆ oxynitride with 35% N", "nominal_atomic_percent": {"B": 2.24, "N": 21.92, "O": 40.72, "Si": 35.12}, "how_its_cells_were_made": "The learned potential PET-MAD-S 1.6 cooled 6 melts of about 101 atoms (starting temperature 4200 to 4500 K) at 110 to 120 K/ps, with its pressure corrected to DFT's, to 45% of their starting temperature, and then to 300 K in a few ps. VASP, in r²SCAN+rVV10 without spin, then relaxed each glass's atoms and volume at 0 K. Springs kept the hot anions from pairing. So fast a quench leaves more disorder than a real glass has, and the composition may really crystallise or unmix.", "cell": "Number 5 of 6. One cell's values scatter about the glass's.", "atoms_in_the_cell": {"B": 2, "N": 22, "O": 40, "Si": 35}, "structure": {"method": "A learned potential's quench, last relaxed in r²SCAN+rVV10 by our DFT code.", "cubic_cell_side_angstrom": 10.953, "positions_angstrom": {"B": [[2.5, 7.12, 1.21], [4.78, 1.0, 6.38]], "N": [[3.55, 8.16, 9.3], [9.61, 9.93, 3.87], [3.09, 8.51, 0.99], [8.07, 9.81, 10.55], [5.25, 2.89, 9.72], [5.18, 7.03, 0.25], [0.75, 4.17, 9.38], [10.14, 2.85, 1.47], [3.14, 7.28, 6.42], [7.68, 0.11, 2.12], [3.4, 0.16, 9.83], [2.73, 2.37, 8.83], [7.17, 4.72, 8.0], [2.55, 6.13, 0.06], [5.46, 9.85, 0.75], [0.9, 5.93, 5.09], [3.18, 5.23, 4.58], [8.58, 7.09, 9.18], [1.04, 0.27, 5.37], [10.09, 8.95, 8.67], [7.74, 7.34, 3.76], [0.82, 0.42, 8.39]], "O": [[1.05, 4.28, 2.94], [10.7, 6.42, 7.36], [7.8, 2.84, 6.08], [5.45, 7.96, 5.18], [9.43, 5.06, 2.89], [9.55, 3.49, 7.83], [5.89, 1.07, 5.57], [5.43, 3.67, 5.44], [6.69, 5.16, 10.25], [1.19, 1.39, 0.05], [3.84, 2.19, 1.04], [9.85, 1.31, 3.69], [5.03, 1.18, 7.71], [2.41, 4.79, 7.27], [5.15, 0.86, 2.88], [9.15, 4.64, 10.03], [4.18, 3.25, 3.27], [9.89, 2.0, 9.95], [5.24, 7.92, 2.71], [7.52, 6.11, 1.4], [2.65, 0.97, 3.31], [0.39, 6.84, 9.78], [9.73, 7.6, 2.47], [2.13, 6.72, 2.48], [4.52, 5.49, 9.03], [9.88, 0.73, 6.36], [7.09, 2.4, 3.65], [1.51, 8.88, 7.69], [9.07, 5.19, 5.88], [0.1, 5.35, 0.86], [3.53, 0.93, 5.85], [0.91, 2.65, 6.97], [9.86, 7.69, 5.26], [3.24, 9.57, 4.54], [6.49, 2.2, 1.07], [10.18, 0.19, 1.21], [5.71, 5.59, 3.73], [5.23, 4.46, 1.11], [4.1, 9.43, 6.97], [1.36, 9.58, 10.21]], "Si": [[4.01, 8.56, 5.57], [1.74, 3.54, 8.08], [5.74, 4.4, 9.0], [1.77, 5.55, 3.61], [1.0, 5.51, 10.5], [3.85, 1.8, 2.63], [3.05, 8.4, 7.72], [9.35, 0.19, 2.59], [2.4, 5.81, 6.0], [3.92, 6.66, 10.07], [6.62, 1.39, 2.48], [0.64, 9.74, 8.76], [10.33, 0.24, 4.84], [2.62, 0.15, 4.74], [8.61, 6.39, 2.58], [1.9, 1.06, 9.61], [8.02, 5.5, 9.31], [3.0, 9.43, 10.42], [7.04, 10.17, 0.79], [10.09, 3.49, 9.36], [6.54, 2.49, 5.17], [0.49, 1.07, 6.85], [10.34, 6.24, 5.79], [6.06, 7.2, 3.89], [8.39, 4.08, 6.88], [9.23, 8.29, 3.9], [10.58, 1.65, 0.5], [6.11, 5.76, 0.75], [10.63, 4.27, 2.02], [8.67, 8.76, 9.54], [10.29, 7.23, 8.66], [4.62, 4.46, 4.24], [4.8, 8.44, 1.26], [4.21, 1.57, 9.04], [5.17, 2.95, 0.49]]}}, "density": {"method": "The volume that VASP's r²SCAN+rVV10 gave after the learned potential's quench.", "known_error": "It was 4% from the measured density (root mean square) in 45 oxide glasses and dense films.", "g_per_cm3": 2.47}, "thermal_conductivity": {"method": "Calculated by the harmonic theory of Allen and Feldman, in r²SCAN+rVV10 without spin, by our plane-wave PAW DFT code. That relaxed the cell's atoms again at its volume, to 0.003 eV/Å, and found its force constants by perturbation theory, at 500 eV and Γ. They were interpolated to 4×4×4 wavevectors, with the long-ranged forces of the Born charges. A mode's diffusivity sums its couplings to the others by the heat flux, and we gave that sum's delta function a Gaussian's standard deviation of 1.7 meV, which is four spacings of the lower half of the modes. The modes have Bose–Einstein statistics, and the structure is frozen at every temperature. Anharmonicity, the long free paths of sound waves, any electrons' heat and a film's interfaces are left out.", "known_error": "It usually reads low, and it failed its check on films. For about 55 bulk oxide glasses at room temperature, it gave a median 0.8 of the measured value, and 0.65 to 1.1 for eight in ten. About a quarter of those were measured as diffusivities, which we multiplied by our own heat capacities. For 19 oxide and nitride films the median was 0.8 too, but that range was 0.5 to 1.6, and it predicted the changes between one laboratory's films no better than assuming none. In–Zn and In–Ga–Zn oxides read 0.45 to 0.75, and no oxide of Hf or Zr could be checked. Other temperatures are nearly unchecked, and the cold values can be much lower still, as Si₃N₄'s was at 100 K.", "at_300_k_w_per_m_k": 0.99, "along_x_y_and_z_at_300_k_w_per_m_k": [0.955, 0.941, 1.07], "by_temperature_w_per_m_k": {"100 K": 0.43, "150 K": 0.636, "200 K": 0.788, "250 K": 0.902, "300 K": 0.99, "400 K": 1.11, "500 K": 1.19, "600 K": 1.24}}, "dielectric_response": {"method": "Perturbation theory in r²SCAN+rVV10 by our DFT code, on a shifted 2×2×2 mesh, with the ions' part from the harmonic modes at Γ. One soft mode can dominate that part in a cell.", "known_error": "These weren't themselves checked against measurements. In 356 oxide cells both constants were a median 2% above those of a method in VASP, whose static constant erred by about 25% against measured oxides. That one was 1.6 to 1.8 times too high for five of nine films with much La or Zr, and only 0.4 to 0.6 of the four highest measured constants, those of Nb₂O₅, SrTa₂O₆, LaLuO₃ and a bismuth borate.", "electronic_dielectric_constant": 2.73, "static_dielectric_constant": 5.1, "mean_born_charges_e": {"B": 2.29, "N": -2.08, "O": -1.73, "Si": 3.16}}, "run_times": ["r²SCAN+rVV10 relaxation, perturbation theory with a field and Allen–Feldman sums in our DFT code (99 atoms): 440 s on 16 vCPUs (AMD EPYC)."]}